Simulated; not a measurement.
{"formula": "Al8SbAs7", "space_group": "F-43m", "property": "point defect", "of": {"defect": "O on Sb's site"}, "method": {"name": "r²SCAN supercell at one k-point, searched from several starting structures in PBEsol, corrected for its size, and set against HSE06's band edges, with the energies of the states that are stable or nearly so from a larger supercell of 128 atoms", "program": "VASP 6.6.1, with our DFT code for the band edges and the permittivity, and pydefect 0.10.1 for the correction", "known_error": "Twenty donors' levels were 0.15 eV from measured ones on average, but the seven deeper than 0.1 eV were 0.4 off and the worst 1.4; formation energies were 0.5 eV off for Schottky and Frenkel pairs, nearly all in halides, and a like calculation of neutral oxygen vacancies was 0.8 eV off; those tests had no larger supercell."}, "notes": ["Charges from +1 to −1 were calculated, in a supercell of 64 atoms whose images lie 11.5 Å apart. There, at one mean-value k-point, away from Γ, VASP relaxed nine defect structures with PBEsol, and then, with r²SCAN, the best at each charge that the defect held. A relaxation stops, often at its first step in the second functional, once it is predicted to gain under 4 meV more in the first or 8 meV in the second, and that gain is counted. One that runs out of steps may have up to 50 meV left. The size correction (after Kumagai and Oba) uses a static permittivity of 10.5.", "O₂ is taken as no richer than at 1000 K and 1 bar, and all else is at 0 K.", "Only the nearest neighbours are listed, so longer bonds may be left out.", "The remaining notes are on the crystal's structure and ground state.", "The gap in r²SCAN is typically 20 to 30% too narrow, by our tests.", "With spin–orbit coupling a gap in r²SCAN is usually too narrow, so it needn't be nearer the real one than the gap without."], "caution": "Some of these results are doubtful; see the notes after them.", "structure": {"cell": {"a": 11.485}, "sites": [["Al", "16e", 0.13, 0.13, 0.13], ["Al", "16e", 0.6246, 0.6246, 0.6246], ["Sb", "4a", 0, 0, 0], ["As", "4b", 0.5, 0.5, 0.5], ["As", "24g", 0.5004, 0.25, 0.25]], "relaxed_in": "r²SCAN", "starting_structure": "an ordered model of a disordered alloy, made by putting other elements into a structure from the Materials Project or the Crystallography Open Database and relaxing it with the learned potential PET-OMat"}, "values": {"host_band_gap_eV": 1.65, "stable_charges": null, "transition_levels": [{"charges": "+1/0", "above_valence_band_eV": null, "below_conduction_band_eV": null}, {"charges": "0/-1", "above_valence_band_eV": null, "below_conduction_band_eV": null}], "formation_energy_with_fermi_level_at_valence_band_top_eV": {"+1": 1.34, "0": null, "-1": 3.77}, "formation_energy_with_fermi_level_in_mid_gap_eV": null, "growth_for_these_energies": {"favours_the_defect": "most", "chemical_potentials_from_elements_at_0_K_eV": {"O": -5.51, "Sb": -0.54}, "in_equilibrium_with": ["the phases into which the crystal would decompose, in its place", "elemental Al", "solid AlAs from the Materials Project", "solid Al₂O₃ from the Materials Project"]}, "unpaired_electrons": {"+1": 0, "0": 1, "-1": 0}}, "ground_state": {"method": "r²SCAN", "program": "our DFT code", "energy_above_hull_meV_per_atom": 20, "magnetic_order": "none"}, "notes_on_the_results": {"notes": ["Aligned by the mean electrostatic potential, HSE06's valence-band top lies 0.23 eV below r²SCAN's, and its conduction-band bottom 0.05 eV above r²SCAN's, whose gap is 1.37 eV with the supercell's settings. These values leave out spin–orbit coupling, which narrows the ground state's gap by 0.12 eV. Unless it is said below, a deep level stays put while those edges move, so its depth changes by that edge's shift.", "With r²SCAN, VASP also relaxed the states that are stable or nearly so in a larger supercell, of 128 atoms whose images lie 16.2 Å apart, and corrected them likewise. That changed their energies by +0.09 eV at +1, −0.01 eV at 0, −0.08 eV at 0 with the electron trapped and −0.12 eV at −1. The results include those changes, while the structures, the relaxation that follows a capture and any other state's energy are the first cell's. Counting from the valence-band top, the first cell alone gave (+1/0) at 1.23 eV; (0/−1) unsettled at 1.41 eV. Not all of that is settled. A still larger cell might move (+1/0) by up to as much again, either way.", "The charges' crossing (+1/−1) lies 1.21 eV above the valence-band top.", "At a charge of +1, it has 3 Al at 1.93 Å, where Sb had 4 Al at 2.59 Å, and lies 0.6 Å off the site. At a charge of −1, it has 3 Al at 1.84 to 1.98 Å, where Sb had 4 Al at 2.59 Å, and lies 0.9 Å off the site, and one Al atom has moved 1.0 Å towards the defect's site. At a charge of 0 the defect has the localised electron. 27% of its orbital is on one Al, with 12% on one O and 24% in all on three As nearby. The Al's 3 bonds to As, of 2.40 Å, lengthen by 0.07 Å. The Al moves 0.46 Å relative to those neighbours.", "These energies put the crystal 20 meV per atom above its competing phases of other formulas, which is within the functional's error, so it is taken as level with them, which narrows the chemical potentials' range or fixes them.", "The following capture's numbers are only for information, and aren't settled, since the energy of one of its two charges isn't. At a charge of 0 the defect can capture a hole from the valence-band top, which frees 1.07 eV. The atoms then move, by 2.6 amu^½ Å in mass-weighted distance, and give 0.45 eV to phonons, so the emission peaks at 0.62 eV. Of that relaxation, 0.03 eV is the correction for the cell's size, mostly for the ions' polarisation beyond it. The motion and its forces are only those within the cell. By the forces that set off that motion, the phonons' mean energy is 32 meV, and so the Huang–Rhys factor is 14. That makes the band 0.28 eV wide at half its height in the cold, and 0.38 eV at 300 K. The two states' parabolas cross 0.21 eV up, which is the classical barrier to capture without light. Any error in HSE06's gap passes into these energies.", "At a charge of 0 the electron is loosely trapped. In our tests such ones came out up to 1.1 eV deeper than in HSE06, so that charge's energy and levels aren't settled. That charge may be the lowest in mid-gap, so the energy there isn't settled.", "These numbers aren't settled, and are only for information. The charges that came out stable are +1, 0 and −1. With the Fermi level at the valence-band top, the formation energy came out at 2.41 eV at a charge of 0. A localised carrier's energy is from an orbital of the distorted cell without it, and moves with its band edge from r²SCAN to HSE06. Counted from the valence-band top, the runs put the level (+1/0) at 1.06 eV and the level (0/−1) at 1.36 eV. In mid-gap the formation energy came out at 2.17 eV."]}, "run_times": {"this_property": ["Our DFT code, r²SCAN single point (16 atoms, 3×3×3 k-mesh): 7 s on 4 vCPUs (AMD EPYC).", "Our DFT code, HSE06 single point (16 atoms, 4×4×4 k-mesh): 30 s on 16 vCPUs (AMD EPYC).", "Our DFT code, r²SCAN single point with band energies (16 atoms, 4×4×4 k-mesh, bands at 4 k-points): 11 s on 4 vCPUs (AMD EPYC).", "Our DFT code, r²SCAN DFPT Γ-point phonons, permittivity and Born charges with their ground state (16 atoms, 4×4×4 k-mesh, 4×4×4 k-mesh for the density and further k-points of its own for the field's response): 36 s on 16 vCPUs (AMD EPYC).", "pydefect, finite-size charge corrections, 14 runs: 2 to 3 s each on 4 vCPUs, summing to 31 s.", "Its runs, timed or not, include those on the perfect crystal, and any on an element, but not those behind its hull of competing phases."]}}